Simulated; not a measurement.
{"formula": "IrAl", "space_group": "Pm-3m", "property": "relaxed structure and ground state", "method": {"name": "BLYP", "program": "dft", "in_general": "The crystal is relaxed with density functional theory in a plane-wave PAW code, using BLYP, a GGA functional, with spin. DFT starts from a learned potential's guess (PET-MAD or PET-OMat) where that lies near the starting structure, and from the starting structure too where the guess goes far. A few collinear magnetic orders are tried wherever a moment survives, and the relaxation keeps the starting symmetry unless such an order lowers it. All this is at 0 K, for perfectly ordered crystals, without zero-point energy, spin–orbit coupling, a Hubbard U or long-range dispersion forces."}, "values": {"volume_Å3_per_atom": 14.21, "density_g_per_cm3": 12.81, "formation_energy_eV_per_atom": -0.962, "band_gap_eV": 0.0, "magnetic_order": "none"}, "structure": {"cell": {"a": 3.051}, "sites": [["Ir", "1a", 0, 0, 0], ["Al", "1b", 0.5, 0.5, 0.5]], "relaxed_in": "BLYP", "starting_structure": "a calculated one from the Open Quantum Materials Database", "before_relaxation": {"space_group": "Pm-3m", "cell": {"a": 2.998}, "sites": [["Ir", "1a", 0, 0, 0], ["Al", "1b", 0.5, 0.5, 0.5]]}}, "notes_on_the_results": {"notes": ["Relaxed IrAl: space group Pm-3m, 2 atoms in the primitive cell, 14.21 Å³ per atom, 12.81 g/cm³", "Neighbours: Ir has 8 Al at 2.64 Å and 6 Ir at 3.05 Å. Al has 8 Ir at 2.64 Å and 6 Al at 3.05 Å.", "Formation energy: −0.962 eV per atom, from fcc Ir (space group Fm-3m) and fcc Al (space group Fm-3m).", "Magnetism: no moments. No lower state came from starting with parallel spins.", "Band gap (BLYP): none, so it is a metal. Its electrons could fill whole bands, but these overlap the next by at least 1.57 eV. The density of states at the Fermi level, averaged over about 0.1 eV, is 0.26 per eV per atom."]}, "run_times": {"this_calculation": ["The learned potential PET-MAD, first guess at the structure, which DFT may not use (2 atoms): 12 s on 4 vCPUs (AMD EPYC).", "BLYP single point, 4 runs (2 atoms): from 8 s (2,048 k-points, light settings) to 11 s (2,048 k-points, spin-polarised, light settings) on 4 vCPUs (Intel Xeon), summing to 39 s.", "BLYP relaxation, 2 runs (2 atoms): 18 s (8,788 k-points, 4 steps) and 19 s (3,456 k-points, 5 steps) on 4 vCPUs (Intel Xeon).", "BLYP single point with band energies (2 atoms, 1,458 k-points, bands at 248 k-points): 13 s on 4 vCPUs (Intel Xeon).", "Together these used 6.7 vCPU-minutes."]}}